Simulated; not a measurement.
{"material": "amorphous Zr₀.₇Sr₀.₃O₁.₇ on 4H-SiC", "family": "amorphous insulators on GaN and silicon carbide", "design": {"channel": "4H-SiC", "host": "Zr", "guest": "Sr", "share": 0.3, "nitrogen": 0}, "what": "one cell of amorphous Zr₀.₇Sr₀.₃O₁.₇", "formula": "Sr11Zr26O63", "method": "Quenched from the melt with the learned potential PET-MAD, which also gave the vibrations, and relaxed with its cell in r²SCAN (our DFT code). The gap with vibrations is from one snapshot, so its difference from the gap at rest is noisy. A gap is at Γ. It passes over one filled level for every 20 anions, and up to as many empty ones that are spread over fewer than ten atoms. The optical permittivity is from r²SCAN in VASP.", "check_against_measurements": {"summary": "Barriers for holes were compared with 18 photoemission values from three groups, mostly of simple oxides on GaN. A change of insulator within one group's values was 0.63 eV off, against 1.03 eV for predicting no change, but among the metal oxides alone it was hardly better than predicting no change. Barriers for electrons failed the same check (1.6 eV off, no better than no change), and oxynitrides, the interface's own dipole and the other properties are unchecked.", "properties": {"barrier for holes": {"bar": "missed, with an error in a change of 0.63 eV, where 0.5 was allowed and predicting no change gives 1.03", "least_change_taken_as_resolved": "0.65 eV"}}, "failed": {"barrier for electrons": "an error in a change of 1.63 eV, against a bar of 0.50 and 1.60 for predicting no change"}}, "known_limit": "Against 12 measured cases on GaN and SiC, ten of this method's conduction edges were within about 0.8 eV, as often high as low. MgO's was about 3 eV too low, and that of an oxide of Al and Ti 1.5 eV too high. So a change in the barrier for electrons between insulators was no better than predicting none.", "caveats": ["By our own rule, a cell is partly crystallised if its cations' strongest Bragg peak is over half a perfect crystal's. Glassy ones have 0.15 to 0.4 of it, and some lie between.", "The hybrid's gaps of these glasses can miss those of real films by about 2 eV either way. Silica's is 9.9 eV against a measured 8.9 (Afanas'ev and Stesmans, 2000), and MgO's barriers on GaN are 2.3 eV for holes and 0.1 for electrons, against a measured 1.2 and 2.8 (Supardan and colleagues, 2019)."], "quench_ps": 13.8, "partly_crystallised": false, "density_g_cm3": 4.887, "optical_permittivity_zz": 3.971, "gap_ev": {"r2scan": 4.243, "hse06": 5.298, "dielectric_dependent_pbe0": 6.075, "dielectric_dependent_pbe0_with_vibrations": 5.902}, "cations": {"Sr": {"anions_around": 6.636, "median_bond_angstrom": 2.603}, "Zr": {"anions_around": 5.923, "median_bond_angstrom": 2.115}}, "largest_force_left_ev_angstrom": 0.043, "structure_from_learned_potential": {"lattice_angstrom": [[11.383, 0.0, 0.0], [0.0, 11.383, 0.0], [0.0, 0.0, 11.383]], "sites_fractional": [["Sr", 0.7828, 0.6391, 0.9431], ["Sr", 0.3869, 0.6028, 0.6059], ["Sr", 0.6203, 0.8979, 0.1078], ["Zr", 0.3428, 0.2288, 0.635], ["Zr", 0.4299, 0.1088, 0.8903], ["O", 0.7305, 0.2959, 0.9859], ["O", 0.5026, 0.4185, 0.3794], ["Zr", 0.8494, 0.7545, 0.2618], ["O", 0.7135, 0.548, 0.4542], ["O", 0.3699, 0.7083, 0.9315], ["O", 0.4692, 0.2396, 0.0148], ["O", 0.6785, 0.7126, 0.2454], ["O", 0.7881, 0.8083, 0.7866], ["Sr", 0.8045, 0.0305, 0.3875], ["O", 0.9018, 0.6957, 0.1144], ["O", 0.9621, 0.8645, 0.3725], ["O", 0.2713, 0.3809, 0.5785], ["O", 0.7885, 0.5621, 0.6918], ["Zr", 0.497, 0.7999, 0.8227], ["O", 0.1637, 0.9994, 0.7784], ["Zr", 0.5956, 0.0743, 0.656], ["O", 0.9455, 0.501, 0.8648], ["Sr", 0.2313, 0.8854, 0.9852], ["O", 0.7412, 0.2886, 0.4858], ["Zr", 0.8809, 0.2262, 0.6217], ["O", 0.6108, 0.4966, 0.9931], ["Zr", 0.2212, 0.6033, 0.9023], ["Zr", 0.2732, 0.9379, 0.637], ["O", 0.0323, 0.9859, 0.9774], ["O", 0.2379, 0.1112, 0.5666], ["O", 0.7512, 0.3155, 0.7262], ["O", 0.7836, 0.0458, 0.9866], ["O", 0.4392, 0.6508, 0.2084], ["O", 0.3626, 0.8946, 0.4794], ["O", 0.6086, 0.2146, 0.2398], ["Zr", 0.5929, 0.5855, 0.3298], ["Zr", 0.0566, 0.2435, 0.2106], ["O", 0.148, 0.3023, 0.8893], ["O", 0.1242, 0.8737, 0.5659], ["O", 0.1711, 0.4738, 0.0208], ["Zr", 0.303, 0.3337, 0.989], ["O", 0.5972, 0.1491, 0.8276], ["O", 0.2413, 0.2879, 0.1607], ["O", 0.9491, 0.174, 0.7884], ["O", 0.5107, 0.9049, 0.2935], ["Zr", 0.4775, 0.6, 0.0363], ["Zr", 0.0493, 0.738, 0.4634], ["Zr", 0.5618, 0.2394, 0.4055], ["O", 0.5871, 0.7328, 0.9757], ["O", 0.0545, 0.2861, 0.3827], ["Zr", 0.6962, 0.4389, 0.5962], ["O", 0.2684, 0.1175, 0.9772], ["O", 0.4914, 0.6986, 0.4374], ["Sr", 0.956, 0.9306, 0.7107], ["O", 0.1119, 0.0789, 0.2053], ["O", 0.9708, 0.3888, 0.5996], ["O", 0.9864, 0.4101, 0.1512], ["O", 0.2971, 0.8838, 0.1826], ["O", 0.3611, 0.2672, 0.8084], ["Zr", 0.5496, 0.8766, 0.4611], ["Zr", 0.0149, 0.3884, 0.9766], ["Zr", 0.9165, 0.0394, 0.1035], ["O", 0.4341, 0.4263, 0.1339], ["O", 0.3862, 0.2215, 0.3597], ["O", 0.7206, 0.8266, 0.4875], ["O", 0.4093, 0.0577, 0.7158], ["Sr", 0.8529, 0.4221, 0.3296], ["Zr", 0.9792, 0.5571, 0.6869], ["Zr", 0.3549, 0.7864, 0.3064], ["Zr", 0.7734, 0.1733, 0.8688], ["O", 0.6039, 0.06, 0.4694], ["O", 0.895, 0.1631, 0.2347], ["O", 0.5112, 0.2269, 0.588], ["O", 0.9485, 0.6296, 0.3486], ["O", 0.5738, 0.6796, 0.7224], ["O", 0.9439, 0.0941, 0.5353], ["O", 0.7676, 0.0821, 0.6901], ["O", 0.0929, 0.572, 0.5356], ["O", 0.6782, 0.4604, 0.2219], ["Zr", 0.1289, 0.4106, 0.4871], ["Sr", 0.3384, 0.0885, 0.194], ["Sr", 0.0957, 0.608, 0.1845], ["Zr", 0.3518, 0.3807, 0.2844], ["O", 0.3456, 0.8001, 0.7251], ["O", 0.8158, 0.9265, 0.1964], ["O", 0.1343, 0.7079, 0.998], ["O", 0.9339, 0.7188, 0.6155], ["O", 0.2166, 0.4701, 0.3424], ["O", 0.5717, 0.8997, 0.6596], ["Zr", 0.1014, 0.1236, 0.8898], ["Sr", 0.5549, 0.3752, 0.8289], ["O", 0.9887, 0.2098, 0.0245], ["Sr", 0.1054, 0.0346, 0.4161], ["O", 0.3751, 0.4851, 0.9183], ["Zr", 0.6119, 0.3436, 0.1097], ["Zr", 0.7332, 0.7346, 0.6477], ["O", 0.5376, 0.4587, 0.6392], ["O", 0.1426, 0.5907, 0.7511], ["O", 0.4695, 0.9462, 0.9411], ["O", 0.1973, 0.726, 0.3594]]}, "structure_after_r2scan": {"lattice_angstrom": [[11.19, -0.099, -0.147], [-0.099, 11.498, 0.162], [-0.147, 0.162, 11.477]], "sites_fractional": [["Sr", 0.794, 0.643, 0.9436], ["Sr", 0.374, 0.6021, 0.6087], ["Sr", 0.6102, 0.8914, 0.1116], ["Zr", 0.3439, 0.2333, 0.6398], ["Zr", 0.4354, 0.1126, 0.8941], ["O", 0.7375, 0.2995, 0.9868], ["O", 0.5037, 0.4141, 0.3804], ["Zr", 0.8512, 0.7551, 0.2586], ["O", 0.7126, 0.5511, 0.4574], ["O", 0.3737, 0.7035, 0.9329], ["O", 0.4775, 0.2431, 0.0169], ["O", 0.6772, 0.7127, 0.2482], ["O", 0.7931, 0.7958, 0.7808], ["Sr", 0.7943, 0.0248, 0.3817], ["O", 0.9062, 0.7013, 0.1146], ["O", 0.9572, 0.8628, 0.3748], ["O", 0.2734, 0.3831, 0.5758], ["O", 0.7872, 0.5492, 0.6891], ["Zr", 0.5001, 0.8017, 0.8229], ["O", 0.1558, 0.005, 0.7783], ["Zr", 0.5943, 0.0799, 0.6615], ["O", 0.9554, 0.5028, 0.8614], ["Sr", 0.2349, 0.8795, 0.9684], ["O", 0.7397, 0.2903, 0.4847], ["Zr", 0.8775, 0.2267, 0.6198], ["O", 0.6193, 0.4984, 0.994], ["Zr", 0.2219, 0.5993, 0.9003], ["Zr", 0.2698, 0.9448, 0.6412], ["O", 0.0382, 0.9862, 0.9859], ["O", 0.2356, 0.1178, 0.5675], ["O", 0.7508, 0.313, 0.7212], ["O", 0.7839, 0.0451, 0.9843], ["O", 0.4371, 0.646, 0.2057], ["O", 0.3583, 0.8947, 0.4931], ["O", 0.6224, 0.2201, 0.2453], ["Zr", 0.5887, 0.5846, 0.3322], ["Zr", 0.0505, 0.2444, 0.2123], ["O", 0.1493, 0.3021, 0.8945], ["O", 0.1192, 0.8765, 0.5673], ["O", 0.1752, 0.4723, 0.0228], ["Zr", 0.3075, 0.333, 0.9904], ["O", 0.6003, 0.1572, 0.8293], ["O", 0.2379, 0.2846, 0.1581], ["O", 0.953, 0.1816, 0.7871], ["O", 0.5069, 0.9067, 0.3039], ["Zr", 0.4836, 0.5964, 0.036], ["Zr", 0.0521, 0.7389, 0.4632], ["Zr", 0.562, 0.2341, 0.4048], ["O", 0.5938, 0.7326, 0.9745], ["O", 0.0505, 0.2879, 0.3805], ["Zr", 0.6864, 0.4326, 0.5924], ["O", 0.2732, 0.1161, 0.9784], ["O", 0.4859, 0.6983, 0.4351], ["Sr", 0.9473, 0.9322, 0.7019], ["O", 0.1075, 0.0792, 0.2108], ["O", 0.9737, 0.3879, 0.5938], ["O", 0.983, 0.4075, 0.1483], ["O", 0.3069, 0.8743, 0.1667], ["O", 0.3632, 0.2703, 0.8114], ["Zr", 0.54, 0.8779, 0.4752], ["Zr", 0.0159, 0.3862, 0.9764], ["Zr", 0.919, 0.0372, 0.1047], ["O", 0.4374, 0.4235, 0.133], ["O", 0.3868, 0.2164, 0.3507], ["O", 0.714, 0.8277, 0.5014], ["O", 0.4064, 0.0676, 0.721], ["Sr", 0.8532, 0.428, 0.3339], ["Zr", 0.9844, 0.5503, 0.6821], ["Zr", 0.3593, 0.7804, 0.2989], ["Zr", 0.7807, 0.178, 0.8729], ["O", 0.6007, 0.0607, 0.4757], ["O", 0.8925, 0.1566, 0.2337], ["O", 0.5129, 0.2322, 0.5864], ["O", 0.9516, 0.6298, 0.3466], ["O", 0.5661, 0.6852, 0.7156], ["O", 0.9316, 0.0937, 0.5347], ["O", 0.7688, 0.0834, 0.6988], ["O", 0.101, 0.5723, 0.5313], ["O", 0.6758, 0.4663, 0.2238], ["Zr", 0.1307, 0.4137, 0.481], ["Sr", 0.3257, 0.0805, 0.1935], ["Sr", 0.0977, 0.6096, 0.1796], ["Zr", 0.3513, 0.3765, 0.2795], ["O", 0.336, 0.812, 0.7408], ["O", 0.812, 0.9244, 0.1942], ["O", 0.1309, 0.7035, 0.9855], ["O", 0.9363, 0.7085, 0.6114], ["O", 0.2186, 0.4692, 0.3354], ["O", 0.561, 0.9103, 0.6686], ["Zr", 0.1015, 0.1231, 0.8926], ["Sr", 0.5616, 0.381, 0.8326], ["O", 0.9837, 0.2076, 0.0221], ["Sr", 0.0955, 0.0413, 0.422], ["O", 0.3802, 0.4844, 0.918], ["Zr", 0.6197, 0.3441, 0.1108], ["Zr", 0.7353, 0.719, 0.6457], ["O", 0.5303, 0.4619, 0.6418], ["O", 0.1553, 0.5848, 0.7428], ["O", 0.4745, 0.9474, 0.9365], ["O", 0.198, 0.7319, 0.357]]}, "run_times": ["r²SCAN and HSE06 on the channel's crystal in our DFT code (8 atoms): 8 s on 16 vCPUs (Intel Xeon).", "melt, quench and vibrations of the glass with PET-MAD, 6 runs (100 atoms): 2,258 to 2,387 s each on 4 vCPUs (AMD EPYC).", "r²SCAN relaxation of the glass in our DFT code, 6 runs (100 atoms): 114 to 453 s each on 16 vCPUs (AMD EPYC, Intel Xeon).", "levels of the glass in our DFT code, once with HSE06 and twice with dielectric-dependent PBE0, 6 runs (100 atoms): 224 to 895 s each on 16 vCPUs (AMD EPYC, Intel Xeon).", "melt and quench of the insulator on the channel with PET-MAD, 10 runs (272 atoms): 865 to 20,184 s each on 16 vCPUs (AMD EPYC, Intel Xeon).", "r²SCAN relaxation of the stack in our DFT code, 10 runs (368 atoms): 160 to 778 s each on 16 vCPUs (AMD EPYC, Intel Xeon)."]}